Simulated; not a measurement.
{"formula": "Rb2CuVS4", "space_group": "Fddd", "property": "the gap and the moments in a hybrid functional", "method": {"name": "a hybrid functional, starting from the crystal as relaxed in r²SCAN+rVV10", "program": "dft", "settings": {"hybrid": "r2SCAN0"}, "run_in": "r²SCAN0", "as_run": ["The DFT code calculated the crystal as relaxed in r²SCAN+rVV10, with no atom moved, in r²SCAN0, which has 25% exact exchange at every range, with the rest of exchange and correlation from r²SCAN."], "in_general": "Bands and any moments are made self-consistent in the hybrid from the ground state's magnetic order, with atoms held and without spin–orbit coupling. The less a crystal screens, the more exact exchange it needs. In our tests against 125 nonmagnetic solids' measured gaps, HSE06 was mostly nearer where PBE0 gave under 5 eV, which averaged 0.5 too wide. PBE0 was nearer above. Beyond 6.5 eV both fell short. The DFT code gives the levels and the moments, and our own scripts find the band edges among them."}, "notes": ["The DFT code calculated the crystal as relaxed in r²SCAN+rVV10, with no atom moved, in r²SCAN0, which has 25% exact exchange at every range, with the rest of exchange and correlation from r²SCAN."], "values": {"band_gap_by_r²SCAN0_in_eV": 3.21}, "structure": {"origin_choice": 2, "cell": {"a": 5.405, "b": 13.221, "c": 23.186}, "sites": [["Rb", "16g", 0.125, 0.125, 0.4462], ["Cu", "8a", 0.125, 0.125, 0.125], ["V", "8b", 0.125, 0.125, 0.625], ["S", "32h", 0.1073, 0.2801, 0.9286]], "relaxed_in": "r²SCAN+rVV10", "starting_structure": "a measured one from the Crystallography Open Database"}, "notes_on_the_results": {"notes": ["Band gap (r²SCAN0): 3.21 eV, indirect, from a point near k = (0.51, 0, 0.26) to a point near k = (0, 0, 0.5). The least direct gap is 3.47 eV, at a point near k = (0.47, 0, 0). r²SCAN+rVV10's own gap is 1.45 eV, and its least direct gap is 1.74 eV. Here k is in the reciprocal axes of the conventional cell."]}, "run_times": {"this_calculation": ["r²SCAN0 single point with band energies (16 atoms, 40 k-points, bands at 3 k-points): 37 s on 32 vCPUs (AMD EPYC)."]}}